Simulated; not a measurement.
{"formula": "K3Li2IO6", "space_group": "C2/m", "property": "refractive index and optical absorption", "method": {"name": "r²SCAN by independent particles, moved to HSE06's gap, without excitons, local fields, phonons or spin–orbit coupling", "program": "dft", "known_error": "In our tests on 54 crystals with direct gaps over 1.2 eV, it missed the refractive index measured below the gap by 3% on average, while Abbe numbers were about a quarter too high, and absorption near the edge was often only half the measured."}, "notes": ["If p, d or f levels of I form a band edge, spin–orbit coupling mixes them, which can brighten a weak or forbidden transition, though not one that parity forbids, and can shrink the spread between polarisations.", "The onsets share the error of HSE06's gap. In our tests on 150 semiconductors to which it gave 1 to 4 eV, HSE06 missed the measured gap by 0.3 eV on average, and was up to about 1 eV too narrow in ionic ones.", "The remaining notes are on the crystal's structure and ground state.", "The gap in r²SCAN is typically 20 to 30% too narrow, by our tests."], "values": {"refractive_index_at_long_wavelengths": 1.63, "electronic_permittivity": 2.66, "refractive_index_at_589_nm": 1.65, "refractive_index_at_589_nm_by_polarisation": {"nearly perpendicular to the bc plane": 1.64, "at 3° from c": 1.66, "along b": 1.66}, "birefringence_at_long_wavelengths": 0.019, "birefringence_at_589_nm": 0.021, "abbe_number": 44, "onset_of_direct_absorption_at_1_per_μm_eV": 4.79, "onset_above_band_gap_eV": 0.87, "onset_of_direct_absorption_at_10_per_μm_eV": 5.63, "direct_absorption_at_589_nm_per_μm": 0, "efficiency_of_an_ideal_solar_cell_0.5_μm_thick_by_direct_absorption_percent": 0.0}, "structure": {"cell": {"a": 6.253, "b": 11.517, "c": 5.273, "beta": 103.14}, "sites": [["K", "2a", 0, 0, 0], ["K", "4h", 0, 0.1787, 0.5], ["Li", "4g", 0, 0.3984, 0], ["I", "2d", 0, 0.5, 0.5], ["O", "4i", 0.3018, 0, 0.725], ["O", "8j", 0.1597, 0.3829, 0.7171]], "relaxed_in": "r²SCAN", "starting_structure": "a calculated one, made by putting other elements into a structure from the Materials Project or the Crystallography Open Database and relaxing it with the learned potential PET-OMat"}, "ground_state": {"method": "r²SCAN", "program": "dft", "energy_above_hull_meV_per_atom": 22, "magnetic_order": "none"}, "notes_on_the_results": {"notes": ["Every transition is moved up by 1.16 eV, which makes the least direct gap 4.04 eV, as in HSE06. The band gap in HSE06 is 3.92 eV, and without phonons nothing is absorbed between the two.", "The transition across r²SCAN's least direct gap, at Γ, is forbidden or nearly so: its Kane energy 2|p|²/m is under 0.01 eV. No transition at that point up to 3.0 eV higher has a mean Kane energy of 1 eV.", "Direct absorption that is under 1 per μm, but can still matter in a thick piece, begins at the least direct gap of 4.04 eV.", "Some polarisation reaches 1 per μm at 4.70 eV, and at 5.11 eV all of them do, a spread of 0.41 eV. The first polarisation lies along b and the last at 38° from a, 90° apart.", "Up to 11 eV, the mean ε₂, smoothed by 0.1 eV, has peaks of 1.1 at 6.5 eV and 4.9 at 10.6 eV."]}, "run_times": {"this_property": ["HSE06 single point with band energies (12 atoms, 48 k-points, bands at 1 k-point): 26 s on 16 vCPUs (Intel Xeon).", "r²SCAN single point with independent-particle optics (12 atoms, 96 k-points, 24-point k-mesh for the optics, 82 bands, k·p interpolation between the k-points): 46 s on 4 vCPUs (Intel Xeon).", "r²SCAN single point with independent-particle optics (12 atoms, 96 k-points, 1 k-point for the optics, 21 empty bands): 20 s on 4 vCPUs (Intel Xeon).", "Together these used 11 vCPU-minutes."]}}